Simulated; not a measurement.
{"material": "amorphous Si₈₃Zr₁₇ oxide", "family": "silicate glasses and oxynitrides", "design": {"base": "Si", "second": "Zr", "second_percent": 17, "third": null, "third_percent": 0, "fourth": null, "fourth_percent": 0, "nitrogen": 0}, "nominal_atomic_percent": {"O": 66.67, "Si": 27.67, "Zr": 5.67}, "method": "One cell of this glass, which learned potentials quenched from the melt and DFT then relaxed. One cell's values scatter about the glass's. Springs kept the hot anions from pairing. So fast a quench leaves more disorder than a real glass has, and the composition may really crystallise or unmix. VASP then calculated the cells in r²SCAN+rVV10 at one k-point, without spin. A cell counts as relaxed if no force is over 0.15 eV/Å. A learned potential proposes how the ions follow a strain or a field, and directions in which it slides are pinned. That can leave one cell's modulus a fifth too high. The moduli are Voigt's averages, an upper bound. Neighbours are counted within 1.32 times the cation's usual distance to its three nearest anions, and their means are over the cations. The mean bond length averages each kind of bond's median. The formation energy is from the elements' crystals and molecules, whose runs had their own cutoff and k-meshes, with no correction. The electrons' responses are plain r²SCAN's. The spectrum is of independent electrons on a finer mesh, with the empty bands raised by HSE06's shift. Tauc's line is fitted where α is 30,000 to 200,000 per cm, and no gap is given where it ends well below the cells' lowest transitions. The index is at 633 nm, from ε∞ in a finite field, with that spectrum's dispersion.", "check_against_measurements": {"summary": "Against measurements on dense films and bulk glasses of oxides and oxynitrides, this method's mean error, and its root-mean-square error in a change, were: density 1% low and 5% (45 cases); Young's modulus 18% low and 21% (29 cases); index 1% high and 3% (34 cases); dielectric constant κ 3% low and 37% (76 cases); Tauc gap 13% low and 23% (31 cases, and 1 with no value). Over amorphous materials of all sorts, they were 1% high and 2% for 50 bond lengths, and 1% high and 13% for 53 coordination numbers. No formation energy or thermal conductivity was compared.", "properties": {"density": {"bar": "met", "least_change_taken_as_resolved": "12%"}, "Young's modulus": {"bar": "missed, with an error in a change of 21% (23% among films), against a bar of 11% and 64% for predicting no change", "least_change_taken_as_resolved": "26%"}, "refractive index": {"bar": "missed, with an error in a change of 4.1% among films, against a bar of 3.5% and 19% for predicting no change", "least_change_taken_as_resolved": "7%"}, "dielectric constant κ": {"bar": "missed, with an error in a change of 37% (45% among films), against a bar of 15% and 90% for predicting no change", "least_change_taken_as_resolved": "57%"}, "Tauc gap": {"bar": "missed, with an error in a change of 23%, against a bar of 9% and 39% for predicting no change", "least_change_taken_as_resolved": "26%"}, "mean bond length": {"bar": "missed, with an error in a change of 2.7% among films, against a bar of 2% and 22% for predicting no change", "least_change_taken_as_resolved": "4%"}, "mean coordination number": {"bar": "missed, with an error in a change of 13% (15% among films), against a bar of 10% and 69% for predicting no change", "least_change_taken_as_resolved": "17%"}}}, "atoms_in_the_cell": {"O": 68, "Si": 28, "Zr": 6}, "density_g_per_cm3": 2.8, "youngs_modulus_gpa": 74.715, "mean_coordination": 4.235, "mean_bond_length_angstrom": 1.712, "formation_energy_ev_per_atom": -3.067, "static_dielectric_constant": 5.486, "refractive_index": 1.591, "tauc_gap_ev": 5.948, "bulk_modulus_gpa": 53.234, "shear_modulus_gpa": 29.506, "electronic_dielectric_constant": 2.492, "hse06_gap_between_levels_at_gamma_ev": 5.976, "failures": [], "structure_from_the_learned_potential": {"cubic_cell_side_angstrom": 11.319, "positions_angstrom": {"O": [[4.167, 2.22, 8.033], [10.601, 6.789, 1.199], [1.062, 4.806, 1.62], [8.564, 1.442, 9.133], [9.949, 1.823, 2.532], [0.953, 9.637, 8.55], [2.907, 11.286, 7.882], [0.396, 6.527, 3.53], [0.121, 3.399, 6.967], [3.313, 4.618, 8.176], [8.852, 2.881, 0.334], [6.35, 8.037, 5.087], [2.985, 6.061, 3.624], [0.798, 0.52, 1.81], [4.934, 4.167, 10.134], [8.395, 3.746, 6.816], [3.79, 3.494, 5.675], [5.295, 5.023, 3.478], [0.254, 0.662, 7.631], [7.726, 10.746, 10.696], [8.771, 6.138, 8.571], [5.754, 4.08, 6.963], [1.894, 10.05, 3.527], [6.644, 8.387, 0.938], [1.685, 7.259, 0.459], [5.117, 2.031, 3.724], [0.006, 0.448, 4.267], [9.4, 9.268, 0.837], [7.393, 9.032, 8.191], [5.019, 8.752, 7.23], [0.229, 5.283, 10.608], [8.56, 0.26, 4.214], [3.629, 0.704, 10.201], [6.295, 3.726, 1.119], [9.966, 4.649, 2.57], [10.171, 4.78, 5.144], [4.032, 9.531, 4.982], [2.385, 3.898, 10.681], [9.707, 2.26, 5.226], [8.543, 0.23, 6.892], [8.534, 6.847, 6.131], [10.957, 6.074, 7.206], [9.888, 10.129, 9.615], [3.414, 6.327, 10.124], [0.254, 2.663, 0.401], [5.847, 1.719, 10.9], [5.219, 10.583, 0.463], [4.022, 8.312, 0.608], [5.577, 0.112, 8.487], [8.362, 7.461, 3.492], [11.059, 7.834, 10.073], [3.889, 5.784, 1.247], [7.759, 3.784, 4.172], [8.054, 5.795, 0.993], [8.67, 9.305, 5.346], [2.523, 1.28, 3.635], [10.043, 3.309, 9.198], [6.112, 6.605, 8.366], [1.959, 7.88, 5.135], [1.437, 5.275, 5.567], [5.451, 8.725, 9.86], [6.402, 10.574, 5.642], [1.587, 10.247, 6.047], [7.33, 3.65, 9.838], [3.952, 1.32, 1.429], [10.082, 8.397, 7.708], [3.317, 3.575, 2.592], [10.058, 0.478, 0.239]], "Si": [[1.403, 10.834, 7.538], [9.256, 10.463, 11.107], [3.736, 2.029, 2.859], [8.955, 3.748, 5.285], [11.161, 5.651, 2.313], [0.971, 4.09, 0.143], [4.158, 3.607, 7.227], [8.034, 10.773, 5.548], [1.703, 6.438, 4.486], [6.037, 3.316, 10.937], [5.433, 9.233, 5.736], [1.33, 0.232, 3.313], [0.055, 4.832, 6.269], [9.589, 6.896, 7.406], [3.457, 4.749, 9.787], [6.004, 8.226, 8.426], [5.403, 9.015, 0.132], [4.087, 0.728, 8.639], [3.262, 6.947, 0.306], [3.861, 5.095, 2.698], [2.407, 9.414, 4.942], [9.896, 1.154, 4.022], [0.254, 6.814, 11.172], [4.661, 0.722, 0.125], [8.811, 2.768, 10.055], [10.903, 1.423, 1.215], [10.86, 9.002, 8.978], [7.978, 7.888, 4.993]], "Zr": [[7.473, 10.973, 8.728], [10.127, 2.012, 7.575], [8.192, 4.081, 1.843], [7.235, 4.997, 8.183], [8.373, 7.67, 1.531], [5.611, 3.616, 4.766]]}}, "structure_relaxed_by_dft": {"cubic_cell_side_angstrom": 11.282, "positions_angstrom": {"O": [[4.177, 2.23, 8.013], [10.555, 6.762, 1.203], [1.049, 4.784, 1.617], [8.527, 1.44, 9.111], [9.923, 1.824, 2.527], [0.967, 9.605, 8.525], [2.901, 11.271, 7.828], [0.388, 6.503, 3.53], [0.14, 3.376, 6.96], [3.277, 4.618, 8.128], [8.809, 2.863, 0.36], [6.329, 7.999, 5.08], [2.983, 6.062, 3.592], [0.808, 0.522, 1.795], [4.923, 4.187, 10.071], [8.381, 3.725, 6.807], [3.78, 3.482, 5.636], [5.307, 5.019, 3.452], [0.239, 0.648, 7.608], [7.691, 10.701, 10.67], [8.75, 6.118, 8.571], [5.735, 4.093, 6.934], [1.892, 9.997, 3.49], [6.63, 8.364, 0.957], [1.669, 7.247, 0.476], [5.116, 2.019, 3.704], [0.006, 0.425, 4.254], [9.394, 9.22, 0.824], [7.371, 8.985, 8.154], [4.982, 8.724, 7.212], [0.223, 5.276, 10.566], [8.527, 0.251, 4.19], [3.605, 0.698, 10.162], [6.238, 3.729, 1.122], [9.908, 4.63, 2.572], [10.16, 4.763, 5.133], [4.021, 9.503, 4.952], [2.383, 3.891, 10.637], [9.682, 2.245, 5.215], [8.526, 0.218, 6.869], [8.498, 6.792, 6.124], [10.939, 6.053, 7.192], [9.842, 10.105, 9.566], [3.385, 6.338, 10.078], [0.249, 2.654, 0.38], [5.816, 1.725, 10.854], [5.209, 10.565, 0.481], [4.005, 8.3, 0.63], [5.564, 0.103, 8.45], [8.337, 7.377, 3.484], [11.012, 7.817, 10.037], [3.879, 5.757, 1.219], [7.744, 3.774, 4.164], [8.019, 5.764, 0.945], [8.656, 9.253, 5.318], [2.514, 1.273, 3.646], [10.011, 3.309, 9.185], [6.073, 6.577, 8.36], [1.956, 7.85, 5.131], [1.464, 5.245, 5.552], [5.438, 8.707, 9.845], [6.388, 10.532, 5.629], [1.574, 10.219, 6.013], [7.308, 3.644, 9.816], [3.912, 1.328, 1.421], [10.052, 8.374, 7.666], [3.305, 3.572, 2.599], [10.021, 0.479, 0.234]], "Si": [[1.402, 10.801, 7.504], [9.226, 10.424, 11.072], [3.721, 2.023, 2.86], [8.942, 3.736, 5.275], [11.111, 5.624, 2.317], [0.966, 4.08, 0.131], [4.14, 3.609, 7.194], [8.018, 10.721, 5.526], [1.707, 6.415, 4.472], [6.002, 3.323, 10.894], [5.409, 9.2, 5.72], [1.329, 0.22, 3.299], [0.083, 4.808, 6.26], [9.564, 6.865, 7.393], [3.436, 4.759, 9.737], [5.971, 8.199, 8.406], [5.39, 8.999, 0.153], [4.08, 0.733, 8.603], [3.246, 6.94, 0.306], [3.866, 5.089, 2.681], [2.397, 9.38, 4.916], [9.869, 1.141, 4.008], [0.244, 6.804, 11.14], [4.634, 0.728, 0.126], [8.78, 2.759, 10.044], [10.869, 1.423, 1.207], [10.827, 8.982, 8.937], [7.954, 7.835, 4.979]], "Zr": [[7.461, 10.929, 8.699], [10.088, 2.008, 7.56], [8.128, 4.07, 1.856], [7.207, 4.985, 8.17], [8.36, 7.623, 1.52], [5.607, 3.604, 4.746]]}}, "run_times": ["melt and quench on the learned potential PET-MAD-S 1.6 (with VASP's single points, to correct its pressure), 6 runs (99 to 102 atoms): 6,848 to 8,548 s each on 4 vCPUs (AMD EPYC).", "r²SCAN+rVV10 relaxation in VASP, 6 runs (99 to 102 atoms): 259 to 1,276 s each on 16 vCPUs (AMD EPYC, Intel Xeon).", "r²SCAN response to a field in VASP, 4 runs (99 to 102 atoms): 1,047 to 2,919 s each on 16 vCPUs (AMD EPYC, Intel Xeon).", "r²SCAN+rVV10 force constants in VASP, 4 runs (99 to 102 atoms): 476 to 983 s each on 16 vCPUs (AMD EPYC, Intel Xeon).", "r²SCAN+rVV10 elastic constants in VASP, 6 runs (99 to 102 atoms): 729 to 1,472 s each on 16 vCPUs (AMD EPYC, Intel Xeon).", "HSE06 levels in VASP, 4 runs (99 to 102 atoms): 172 to 222 s each on 16 vCPUs (AMD EPYC, Intel Xeon).", "r²SCAN optical spectrum in VASP, 4 runs (99 to 102 atoms): 531 to 1,055 s each on 16 vCPUs (AMD EPYC, Intel Xeon).", "r²SCAN response to a field in VASP (again, by damped steps, as the Born charges had missed their sum rule), 2 runs (99 to 102 atoms): 1,620 to 2,427 s each on 16 vCPUs (AMD EPYC, Intel Xeon)."]}